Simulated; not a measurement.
{"formula": "CeBiSe2F2", "space_group": "R-3m", "property": "magnetic ground state among collinear orders", "method": {"name": "r²SCAN", "program": "dft", "known_error": "On compounds of Ce, Yb and the actinides in our tests, it told rightly whether a magnet has a net moment or is an antiferromagnet in 29 of 41, and gave moments to 30 of 43 that have no magnetic order. Its competing phases and elements may have used any of our builds. Put on one zero, their energies agreed within 0.13 meV per atom in nine of ten, but about one magnetic run in fifty ended in another state."}, "notes": ["The moments are spins alone, and a site's is that within a sphere whose radius is about 0.4 of its atom's shortest bond.", "The values with spin–orbit coupling rest on a further run, with no atom moved and the spins started along c. All the others leave it out. A small change in Ce's spin doesn't show that the coupling matters little.", "r²SCAN leaves the 4f electron of trivalent Ce at the Fermi level, which can make an insulator a metal. A partly filled 4f shell has several states in r²SCAN, and a calculation can end in one that is up to 0.1 eV per atom above the lowest.", "The ground state's two gaps alone don't show whether spin–orbit coupling has inverted the bands.", "With spin–orbit coupling a gap in r²SCAN is usually too narrow, unless the bands are inverted, so it needn't be nearer the real one than the gap without.", "The moment on Ce is the spin alone, without the orbital moment, which opposes the spin and is usually larger."], "caution": "Some of these results are doubtful; see the notes after them.", "structure": {"cell": {"a": 4.215, "c": 27.894}, "sites": [["Ce", "3a", 0, 0, 0], ["Bi", "3b", 0, 0, 0.5], ["Se", "6c", 0, 0, 0.1079], ["F", "6c", 0, 0, 0.3218]], "relaxed_in": "r²SCAN", "starting_structure": "a calculated one, made by putting other elements into a structure from the Materials Project or the Crystallography Open Database and relaxing it with the learned potential PET-OMat"}, "values": {"magnetic_order": "ferromagnetic", "kind_of_order_is_decided_in_this_method": false, "net_moment_μB_per_formula_unit": 1.0, "magnetisation_T": 0.081, "site_moments_μB": {"Ce": 0.97}, "with_spin_orbit": {"sizes_of_spin_moments_μB": {"Ce": 0.96}, "net_spin_moment_μB_per_formula_unit": 0.99}, "without_it_on_the_same_k_points": {"sizes_of_spin_moments_μB": {"Ce": 0.97}, "net_spin_moment_μB_per_formula_unit": 1.0}, "list_of_orders": [{"order": "spins opposed in half of the Ce–Ce pairs at 4.21 Å and all at 9.60 Å", "energy_meV_per_magnetic_atom": -0.6}, {"order": "spins opposed in all of the Ce–Ce pairs at 4.21 Å and none at 9.60 Å", "energy_meV_per_magnetic_atom": -0.1}, {"order": "spins opposed in none of the Ce–Ce pairs at 4.21 Å and all at 9.60 Å", "energy_meV_per_magnetic_atom": -0.1}, {"order": "parallel spins", "energy_meV_per_magnetic_atom": 0}]}, "ground_state": {"method": "r²SCAN", "program": "dft", "energy_above_hull_meV_per_atom": 47}, "notes_on_the_results": {"notes": ["By their coarse meshes of k-points, the list's energies can be several meV off.", "The runs in the list of orders may have filled the orbitals otherwise than the ground state, in which case their energies don't measure only the coupling of its spins.", "The lowest orders that were compared lie within 1 meV per magnetic atom of each other, so in this method the crystal would order only below about 10 K, if at all, unless other pairs of spins couple more strongly.", "The magnetic order is undecided, since the lowest states are too close to rank with confidence. One of them has opposed spins and no net moment, and the values are for another.", "This is the lowest state found from 15 collinear starts. The list's distances and energies, per Ce, are from rougher runs with fewer k-points, on one structure close to the final one. With the two compared states relaxed and with the full k-points, the best other state (spins opposed in half of the pairs at 4.21 Å and none at 9.60 Å) lies 0.1 meV per Ce higher. The list leaves out further states, from +0.1 up.", "Parallel spins gain 282 meV per Ce on leaving the crystal's symmetry, under which the electrons share a degenerate level's orbitals equally. That comes from filling some of those orbitals rather than others, together with the distortion, and mostly from the filling if the atoms hardly move.", "Spin–orbit coupling, which the search of orders leaves out, splits an f shell's levels by itself, so the real crystal may gain nothing by distorting.", "A distortion to a lower symmetry strains the crystal by up to 0.4%, which is averaged out in the structure that is given.", "Beside the open 4f shell of trivalent Ce, the gap in r²SCAN usually opens at the 4f levels, and one of this size was typically a third of HSE06's in our tests.", "A run with spin–orbit coupling can settle in several states, so it was started both afresh and from the saved density of a run without the coupling. The start from the density gives the values with the coupling, since it ended 88 meV per Ce atom below the fresh start, which had a gap of 0.31 eV. These starts can't rule out a still lower state. Each run that read the density was on the DFT code, and its time includes a repeat of the run that saved it."]}}